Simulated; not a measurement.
{"formula": "Sc3Pt3Zn2", "space_group": "P6_3/mcm", "property": "orbital make-up of the electronic states", "method": {"name": "r²SCAN, with Löwdin's projections of the states", "program": "our DFT code", "known_error": "In our tests on 61 crystals, our DFT code and VASP agreed within 0.05 eV on a centre and 1 point on a share nine times in ten, but another choice of orbitals often changes a share by 10 to 60% of itself, and typically moves a centre by 0.1 eV, or by 0.3 for an early metal's d and 0.7 for a metal's p."}, "notes": ["Our DFT code projects the states on free atoms' orbitals, made orthogonal by Löwdin's method, and our own script averages over energy, so counts and shares are approximate.", "A shell's centre is the mean energy of the middle 80% of its filled states, over all its element's atoms, and its marks are the means around their 10% and 90% points. Its count includes its share of the bonds, so a formally empty shell has one too.", "In our tests against measurement (in arXiv:1505.05245 and arXiv:2007.11150), r²SCAN put the d states of Zn and Cd 1.6 to 3.2 eV too high.", "Energies are from the Fermi level, and states are counted down to −12 eV, or −17 for Sc 3d and Zn 3d. A shell may have gaps between its marks, so its centre is a mean and needn't be a level. Weight in a distant band can pull a mark far out, and the centre too.", "Densities of states are of both spins, and are converged to about 5%, except beside narrow peaks and in dips. Those at the Fermi level are averaged over about 0.1 eV, so beside a steep edge they take in its tail.", "The rest of the states lies in shells that aren't named, such as most elements' outer s, or in no orbital, as between the atoms. Most metals' empty p shells aren't projected on, so their neighbours' counts and shares take in part of that weight.", "The d shell of Sc is wide enough to take in part of the neighbours' states, so its weight in the filled states and at the Fermi level can be too high.", "These states are calculated without spin–orbit coupling, which would split Pt 5d."], "structure": {"cell": {"a": 7.914, "c": 5.265}, "sites": [["Sc", "6g", 0.2731, 0, 0.25], ["Pt", "6g", 0.6161, 0, 0.25], ["Zn", "4d", "1/3", "2/3", 0]], "relaxed_in": "r²SCAN", "starting_structure": "a calculated one from the Alexandria database"}, "values": {"filled_shells": {"Sc 3d": {"electrons_per_atom": 1.8, "centre_eV": -2.49, "lower_mark_eV": -5.1, "upper_mark_eV": -0.2}, "Pt 5d": {"electrons_per_atom": 9.1, "centre_eV": -3.68, "lower_mark_eV": -4.9, "upper_mark_eV": -2.5}, "Zn 3d": {"electrons_per_atom": 10.0, "centre_eV": -7.39, "lower_mark_eV": -7.7, "upper_mark_eV": -6.8}}, "states_at_the_fermi_level_per_eV_per_atom": 0.59, "mean_states_per_eV_per_atom_in_ranges_from_the_fermi_level": {"−1.5 to 0 eV": 0.44, "−0.3 to 0 eV": 0.53, "0 to 0.3 eV": 0.63, "0 to 1.5 eV": 0.53}, "shares_at_the_fermi_level_percent": {"Sc 3d": 53, "Pt 5d": 9, "the rest": 38}, "states_at_the_fermi_level_per_eV_per_atom_of_its_element": {"Sc 3d": 0.83, "Pt 5d": 0.13, "Zn 3d": 0.007}}, "ground_state": {"method": "r²SCAN", "program": "our DFT code", "energy_above_hull_meV_per_atom": 87, "magnetic_order": "none"}, "notes_on_the_results": {"notes": ["Within 1.5 eV of the Fermi level the density of states, per eV and atom and averaged over about 0.1 eV, is highest (0.74) at +0.45 eV. It stays above half of that from −0.62 to +1.23 eV. Within 1.5 eV of the Fermi level it is lowest (0.20) at the upper end of that range."]}, "run_times": {"this_property": ["Our DFT code, r²SCAN single point with density of states (16 atoms, 175 k-points, 1,300-point k-mesh for the density of states): 28 s on 16 vCPUs (Intel Xeon)."]}}